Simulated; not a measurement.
{"formula": "AgBF4", "space_group": "Pnma", "property": "elastic stiffness", "method": {"name": "r²SCAN, from the stresses under strains of about 1% with the atoms relaxed, at 0 K", "program": "dft", "known_error": "In our tests of r²SCAN on semiconductors and insulators without moments, the bulk modulus was typically 6% from the measured one (167 crystals), and the shear modulus 4%, mostly too high (57)."}, "notes": ["The constants are the independent ones, in Voigt's notation, with x along a and y in the plane of a and b.", "The first three moduli are a polycrystal's, as Hill's means of Reuss's and Voigt's bounds, and they give the sound speeds and the Debye temperature. The hydrostatic bulk modulus is a single crystal's, in the limit of zero pressure. The minimum conductivity is Cahill's estimate of what vibrations alone would carry in the same solid fully disordered, at high temperature, and isn't the crystal's.", "An elastically stable crystal can still have unstable vibrations.", "The remaining notes are on the crystal's structure and ground state.", "r²SCAN puts Cu's and Ag's filled d levels too high, so such a compound's gap is typically 1 to 2 eV too narrow, and can close."], "structure": {"cell": {"a": 8.016, "b": 5.25, "c": 6.709}, "sites": [["Ag", "4c", 0.1791, 0.25, 0.1675], ["B", "4c", 0.0665, 0.25, 0.6847], ["F", "4c", 0.2008, 0.25, 0.5523], ["F", "4c", 0.4153, 0.25, 0.9164], ["F", "8d", 0.0768, 0.0321, 0.8076]], "relaxed_in": "r²SCAN", "starting_structure": "a measured one from the Crystallography Open Database"}, "values": {"bulk_modulus_GPa": 42.4, "shear_modulus_GPa": 11.5, "young_modulus_GPa": 31.5, "poisson_ratio": 0.38, "elastically_stable": true, "elastic_constants_GPa": {"C11": 59.2, "C12": 37.9, "C13": 34.7, "C22": 54.9, "C23": 30.8, "C33": 61.5, "C44": 6.6, "C55": 15.9, "C66": 13.7}, "density_g_per_cm3": 4.58, "hydrostatic_bulk_modulus_GPa": 42.3, "bulk_modulus_bounds_GPa": [42.3, 42.5], "shear_modulus_bounds_GPa": [10.9, 12.1], "universal_anisotropy_index": 0.55, "bulk_over_shear_modulus": 3.7, "young_moduli_along_x_y_z_GPa": [29.0, 28.8, 38.8], "linear_compressibilities_along_x_y_z_per_TPa": [6.09, 9.48, 8.08], "longitudinal_sound_speed_km_per_s": 3.55, "transverse_sound_speed_km_per_s": 1.58, "mean_sound_speed_km_per_s": 1.78, "debye_temperature_K": 234, "minimum_lattice_thermal_conductivity_W_per_m_K": 0.72}, "ground_state": {"method": "r²SCAN", "program": "dft", "energy_above_hull_meV_per_atom": 0, "magnetic_order": "none"}, "run_times": {"this_property": ["r²SCAN relaxation in a fixed cell for the elastic constants, 7 runs (24 atoms, 72 k-points): from 7 s (1 step) to 20 s (7 steps) on 16 vCPUs (AMD EPYC), summing to 97 s."]}}